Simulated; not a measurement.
{"formula": "SrEuH2I2", "space_group": "P4mm", "property": "effective masses", "method": {"name": "r²SCAN+rVV10 without spin–orbit coupling or phonons, as the bare bands' conductivity masses, averaged over each edge's carriers at 300 K", "program": "The DFT code and BoltzTraP2 26.3.1", "known_error": "We have no test on magnets or on bands as narrow as its holes', whose masses depend strongly on the functional, and whose real carriers often hop as small polarons."}, "notes": ["A carrier's mass is the harmonic mean over directions.", "The distance to the next band is the least at one k-point, among the states within 0.1 eV of the edge.", "A density-of-states mass is that of one band with both spins which would hold as many carriers.", "Spin–orbit coupling on its heavy atoms can change the masses markedly.", "The moments are held in their order, which a real crystal may have lost at 300 K. Another order, even of nearly the same energy, can halve or double a heavy mass.", "Values are capped at 50 mₑ. A heavier mass is only rough, and the interpolation's noise can make it far too light.", "r²SCAN+rVV10 puts europium's filled 4f states too high, so the holes here may be theirs where a real crystal's aren't.", "The remaining notes are on the crystal's structure and ground state.", "r²SCAN can make the volume of a compound of divalent Eu 5% too small.", "r²SCAN puts europium's filled 4f states too high, so the real gap may be much wider than r²SCAN's.", "With spin–orbit coupling a gap in r²SCAN+rVV10 is usually too narrow, so it needn't be nearer the real one than the gap without.", "r²SCAN+rVV10 can choose the wrong magnetic order, or give one to a crystal that really has none."], "caution": "Some of these results are doubtful; see the notes after them.", "structure": {"cell": {"a": 4.253, "c": 8.378}, "sites": [["Sr", "1a", 0, 0, 0], ["Eu", "1b", 0.5, 0.5, 0.3061], ["H", "2c", 0.5, 0, 0.1563], ["I", "1a", 0, 0, 0.4805], ["I", "1b", 0.5, 0.5, 0.8199]], "relaxed_in": "r²SCAN+rVV10", "starting_structure": "a calculated one from the Open Quantum Materials Database"}, "values": {"electron_mass_mₑ": 0.42, "electron_masses_by_direction_mₑ": {"in the ab plane": 0.53, "along c": 0.31}, "electron_density_of_states_mass_mₑ": 0.27, "effective_density_of_conduction_states_at_300_K_per_cm3": 3.5e+18, "conduction_bottom_at": "M", "distance_to_the_next_conduction_band_of_its_spin_eV": 0.41, "distance_to_the_conduction_bottom_of_the_other_spin_eV": 0.44, "hole_mass_mₑ": "over 50", "hole_masses_by_direction_mₑ": {"in the ab plane": "over 50", "along c": "over 50"}, "hole_density_of_states_mass_mₑ": 44, "effective_density_of_valence_states_at_300_K_per_cm3": 7.3e+21, "valence_top_at": "X", "distance_to_the_next_valence_band_of_its_spin_eV": 0.0, "distance_to_the_valence_top_of_the_other_spin_eV": 2.33}, "ground_state": {"method": "r²SCAN+rVV10", "program": "dft", "energy_above_hull_meV_per_atom": 3, "magnetic_order": "ferromagnetic", "kind_of_order_is_decided_in_this_method": false}, "notes_on_the_results": {"notes": ["Holes, whose edge lies at X: 94 mₑ in the ab plane and 210 along c, with a harmonic mean of 120. Their density-of-states mass, that of one band with both spins which would hold as many carriers as all their valleys do, is 43.8 mₑ. At the edge's own wavevector, the next band of its spin lies 0.03 eV lower. Among the states within 0.1 eV of the edge, that vertical distance falls to zero. The other spin's edge lies about 2.33 eV lower.", "The gap of these bands, 0.88 eV, is well under HSE06's, 2.75, so their edges may be other states than the real ones, or have other shapes.", "The remaining notes are on the crystal's structure and ground state.", "The magnetic order is undecided, since the lowest states are too close to rank with confidence.", "The gap depends on the order: in r²SCAN+rVV10 and on the same k-points, another state, with opposed spins and no net moment, has a gap that is 0.21 eV wider."]}, "run_times": {"this_property": ["r²SCAN+rVV10 single point with band energies, 6 runs (6 atoms, 288 k-points, spin-polarised): from 11 s (bands at 124 k-points) to 26 s (bands at 320 k-points) on 16 vCPUs, summing to 1.7 min.", "r²SCAN+rVV10 single point with band energies (6 atoms, 288 k-points, bands at 1 k-point, spin-polarised): 49 s on 4 vCPUs (Intel Xeon).", "BoltzTraP2, band interpolation and Boltzmann transport (6 atoms, 10 bands, 275 irreducible k-points): 14 s on 4 vCPUs (AMD EPYC).", "Together these used 32 vCPU-minutes."]}}